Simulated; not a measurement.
{"material": "perovskite SrTiO₃ with 3 Ba for Sr in 4 formula units, in the lowest arrangement found, as a (001) film clamped to the lattice of SrMoO₃", "wanted": "its permittivity, soft modes and gap, as a capacitor's dielectric", "series": ["perovskite SrTiO₃ with n times 1 Ba for Sr, in the lowest arrangement found, as a (001) film clamped to the lattice of SrMoO₃: the share changes", "perovskite SrTiO₃ with 3 Ba for Sr in 4 formula units, in the lowest arrangement found, as a (001) film clamped to the lattice of an electrode: the electrode changes"], "method": "Plane-wave PAW DFT in VASP 6.6.1 (a patched build, r10), at 0 K and without spin, in a neutral periodic cell, SrBa₃Ti₄O₁₂. It has a cutoff of 600 eV, mostly the GW potentials, a correction for Pulay stress, and 16 k-points, moved a quarter of a step off Γ. The learned potential PET-MAD searched for distortions from 33 shaken starts, and PBEsol relaxed its lowest 3 minima and went on from the lowest. Each functional relaxed the atoms and the lattice itself, and went on downhill wherever a vibration at Γ was unstable, alone or with a strain, whose stiffness was taken from the learned potential. So only distortions with this cell's period were tried. The film is a bulk cell with no surfaces, which can stretch and shear out of its plane. Its strain is counted from the stress-free cell's lattice in the same functional, made cubic at its own volume, and is positive in tension. The electrode gives only its lattice, which is relaxed in that functional without spin. The misfit is between the two crystals' lattices, each averaged to its ideal phase's symmetry. Force constants are by central differences: along all 57 directions in PBEsol, and along the soft and polar ones (11 in r²SCAN+rVV10 and 12 in the LDA) in the others, with PBEsol's between the rest. Optical permittivities and Born charges are by perturbation theory, which VASP doesn't have for meta-GGAs. So each permittivity that is labelled r²SCAN+rVV10 has that functional's structure and forces, but PBEsol's optical part and Born charges on that structure. For fields of 1 MV/cm, the atoms are relaxed at fixed strain under the field's forces on their zero-field Born charges, with the symmetry that the field leaves. Gaps are on a finer mesh through Γ. A hybrid's is for the r²SCAN+rVV10 structure, as PBEsol's gap there plus the hybrid's change from it on a coarse mesh. The dielectric-dependent hybrid is PBE0 with its share of exact exchange set to 1 over PBEsol's mean optical permittivity there.", "definitions": "Permittivities are relative and at fixed strain, for one domain with classical ions at 0 K, and have no part from moving walls, hopping defects or carriers. a, b and c are the conventional axes of the ideal perovskite structure, as this cell deforms them. Where it shears them, values along a, b and c are along the three perpendicular directions that lie nearest to them. A mean is a third of the trace. A numerical range is for every force constant being 0.1 eV/Å² stiffer or softer, and a permittivity is given as over a value where a direction that carries a dipole is too flat to resolve. The permittivity between two fields is the change in electric displacement over the change in field, each applied to the relaxed cell. An axis's soft mode is the lowest transverse vibration that gives at least a tenth of the ions' permittivity along it, or else the one that gives most. Where several give about a tenth, a slight change in the forces can change which that is. Even with no strain, a film's plane can split equal vibrations, and so their share. A negative frequency is an imaginary one. A polar distortion is one that allows a polarisation which the ions on their ideal sites wouldn't, and may be only a dopant's off-centring. Shifts are from the nearest ideal sites, less the anions' mean shift. Their polarisation has no part from the electrons, and includes that of the atoms that move around a dopant or vacancy, which isn't ferroelectricity. Space groups hold within 0.012 Å, and coordinations are Hoppe's effective ones. A cell's framework is the bonds of the cations on Ti's sites, up to 1.3 times each one's mean length. The cell counts as its phase while it keeps most of the ideal framework's bonds, gains few others, and keeps roughly its shape, so it may be tilted, distorted, or rebuilt around a dopant.", "known_errors": ["Against measurements, where the first method is judged by marks that were set beforehand. In these checks alone, a cell with any polar distortion counts as having a 1/ε of 0, since none of the measured crystals is ferroelectric.", "1/ε of titanates and KTaO₃ at room temperature, in r²SCAN+rVV10, PBEsol and the LDA: 5 values are off by a mean 46%, 61% and 32%, or with signs −43%, −61% and −12% (mark 20%). That misses. Scored again afterwards, with each polar cell's own permittivity: 5 values are off by a mean 36%, 42% and 32%, or with signs −33%, −41% and −12%.", "1/ε of rutile, titanates and BaZrO₃ under 50 K, in r²SCAN+rVV10, PBEsol and the LDA: 6 values are off by a mean 32%, 49% and 31%, or with signs −27%, −49% and −2.7% (mark 20%). That misses.", "1/ε between undoped oxides or their axes, in r²SCAN+rVV10, PBEsol and the LDA: 20 changes are off by 23%, 24% and 26% of their mean size (mark 50%); the sign is right in 20, 20 and 20 of 20 (mark 80%). That passes. Scored again afterwards, with each polar cell's own permittivity: 20 changes are off by 24%, 26% and 26% of their mean size; the sign is right in 20, 19 and 20 of 20.", "1/ε with doping or alloying, in rutile, perovskites and MgO, where Al in rutile has only a sign, in r²SCAN+rVV10, PBEsol and the LDA: 7 changes are off by 132%, 122% and 136% of their mean size (mark 50%); the sign is right in 8, 5 and 7 of 10 (mark 80%). That misses. Scored again afterwards, with each polar cell's own permittivity: 7 changes are off by 62%, 72% and 63% of their mean size; the sign is right in 8, 6 and 7 of 10.", "Whether a crystal, alloy or strained film is ferroelectric when cold, in r²SCAN+rVV10, PBEsol and the LDA: it's right in 17, 15 and 17 of 19 (mark 80%). That passes.", "Anatase's soft mode under strain, with no measurement on strained rutile, in r²SCAN+rVV10, PBEsol and the LDA: 3 changes are off by 113%, 121% and 62% of their mean size (mark 50%); the sign is right in 3, 3 and 3 of 3 (mark 100%). That misses.", "SrTiO₃'s permittivity between ±1 MV/cm at room temperature, from a fit that is probably extrapolated, and which of two directions in rutile a field lowers more, in r²SCAN+rVV10, PBEsol and the LDA: 1 value is off by 39%, 54% and 17%, or with signs 39%, 54% and 17% (mark 30%); the sign is right in 1, 1 and 1 of 1 (mark 100%). That misses.", "Undoped oxides' soft modes at room temperature, in r²SCAN+rVV10, PBEsol and the LDA: 11 values are off by a mean 17%, 27% and 15%, or with signs −14%, −27% and −9% (mark 15%). That misses.", "Lattice constants from rutile to RuO₂, IrO₂ and SnO₂, in r²SCAN+rVV10, PBEsol and the LDA: 6 changes are off by 10%, 17% and 16% of their mean size (mark 20%); the sign is right in 6, 6 and 6 of 6 (mark 100%). That passes.", "Undoped oxides' lattice constants at room temperature, in r²SCAN+rVV10, PBEsol and the LDA: 12 values are off by a mean 0.2%, 0.3% and 1.2%, or with signs −0.2%, −0.3% and −1.2% (mark 0.5%). That passes.", "Undoped oxides' optical permittivity, which for the first method is PBEsol's on its structure, in r²SCAN+rVV10, PBEsol and the LDA: 7 values are off by a mean 15%, 16% and 15%, or with signs 15%, 16% and 15% (mark 10%). That misses.", "Undoped oxides' gaps, mostly optical ones, in HSE06, the dielectric-dependent hybrid, r²SCAN+rVV10, PBEsol and the LDA: 18 values are off by a mean 8%, 6%, 29%, 42% and 40%, or with signs −2.6%, 3.0%, −29%, −42% and −40% (mark 10%); 11 changes are off by 38%, 20%, 38%, 48% and 43% of their mean size (mark 50%); the sign is right in 10, 11, 10, 9 and 10 of 11 (mark 80%). That passes.", "Undoped SrTiO₃ is slightly ferroelectric here in r²SCAN+rVV10 and PBEsol, but not in the LDA, so a change that undoes this can raise its permittivity. The real crystal isn't polar even when cold, because of its ions' quantum motion, which is left out here.", "A ferroelectric cell's permittivity is that of one frozen domain. So a dopant or strain that makes it more polar can lower it here, and yet raise it at room temperature, by bringing the Curie point nearer. No such permittivity has a check against measurements.", "A finer k-mesh moved a soft mode's force constant by up to 0.1 eV/Å² in rutile, anatase and SrTiO₃, which is about 3% of a permittivity of 100, and 30% of one of 1,000. Equivalent axes can differ by as much. Four cases were repeated whole on finer meshes, which moved their gaps by under 1%.", "In the first 63 repeats in Quantum ESPRESSO, with other potentials, PBEsol's 1/ε differed by a median 3%. Soft crystals differed more: KTaO₃'s permittivity was about 330 here and 2,500 there, and BaO's 109 and 75.", "A doped cell is one arrangement, and not an average over them. So the arrangement, and the cell's shape, can decide the sign of a change, and of a trend with the share.", "The learned potential slightly favours polar forms. Of the first 135 cells that were searched again from another seed, two ended lower, by 1 and 4 meV per formula unit. "], "doubts": ["Some of these results are doubtful; see the notes after them."], "static_permittivity_normal_to_the_film": {"r²SCAN+rVV10": 47.5, "PBEsol": 54.8, "LDA": 105}, "static_permittivity_along_a_b_c": {"r²SCAN+rVV10": [102, 102, 47.5], "PBEsol": [108, 108, 54.7], "LDA": [167, 167, 105]}, "mean_static_permittivity": {"r²SCAN+rVV10": 83.5, "PBEsol": 90.0, "LDA": 146}, "principal_static_permittivities": {"r²SCAN+rVV10": [37.5, 88.6, 125], "PBEsol": [43.3, 95.3, 131], "LDA": [78.0, 157, 203]}, "optical_permittivity_along_a_b_c": {"PBEsol on the r²SCAN+rVV10 structure": [6.12, 6.12, 5.86], "PBEsol": [6.14, 6.14, 5.92], "LDA": [6.34, 6.34, 6.25]}, "normal to the film": {"static_permittivity's_numerical_range": {"r²SCAN+rVV10": [46.5, 48.5], "PBEsol": [53.5, 56.2], "LDA": [101, 110]}, "permittivity_between_fields_of_±1_MV_per_cm": {"r²SCAN+rVV10": 50.1, "PBEsol": 59.4, "LDA": 264}, "polarisation_gained_in_each_field_uC_per_cm2": {"r²SCAN+rVV10": [3.7, 4.99], "PBEsol": [4.2, 6.14], "LDA": [6.6, 40.06]}, "energy_stored_in_each_field_J_per_cm3": {"r²SCAN+rVV10": [1.77, 2.7], "PBEsol": [2.02, 3.36], "LDA": [2.99, 4.18]}}, "soft_mode_along_a_b_c_per_cm": {"r²SCAN+rVV10": [132, 132, 168], "PBEsol": [124, 124, 157], "LDA": [93, 93, 126]}, "its_share_of_the_ions'_permittivity": {"r²SCAN+rVV10": [0.12, 0.12, 0.29], "PBEsol": [0.1, 0.1, 0.25], "LDA": [0.26, 0.26, 0.19]}, "the_cell's_lowest_and_highest_optical_vibration_per_cm": {"PBEsol": [94, 784]}, "gap_eV": {"r²SCAN+rVV10": 2.51, "PBEsol": 2.11, "LDA": 2.0, "HSE06": 3.62, "dielectric-dependent hybrid": 3.6}, "dielectric-dependent_hybrid's_share_of_exact_exchange": 0.166, "space_group": {"r²SCAN+rVV10": "Pm, with a polar distortion", "PBEsol": "Pm, with a polar distortion", "LDA": "Pm, with a polar distortion"}, "a_b_c_A": {"r²SCAN+rVV10": [3.961, 3.961, 4.001], "PBEsol": [3.951, 3.951, 3.985], "LDA": [3.919, 3.919, 3.93]}, "angles_deg": {"r²SCAN+rVV10": [90.1, 90.1, 90.0], "PBEsol": [90.1, 90.1, 90.0], "LDA": [90.1, 90.1, 90.0]}, "volume_per_formula_unit_A3": {"r²SCAN+rVV10": 62.77, "PBEsol": 62.2, "LDA": 60.37}, "mean_polar_shift_of_Ti_along_a_b_c_A": {"r²SCAN+rVV10": [-0.073, -0.073, 0.116], "PBEsol": [-0.073, -0.073, 0.111], "LDA": [-0.056, -0.056, 0.073]}, "polarisation_of_the_ions'_shifts_by_formal_charges_uC_per_cm2": {"r²SCAN+rVV10": 20.7, "PBEsol": 20.5, "LDA": 15.0}, "mean_angle_at_the_anions_that_join_octahedra_deg": {"r²SCAN+rVV10": 173.3, "PBEsol": 173.3, "LDA": 175.0}, "as_a_film": {"normal_along_a_b_c": [0.0, 0.0, 1.0], "electrode's_a_A": {"r²SCAN+rVV10": [3.961], "PBEsol": [3.951], "LDA": [3.919]}, "strain_of_a_that_sets_the_plane_percent": {"r²SCAN+rVV10": [-0.43], "PBEsol": [-0.37], "LDA": [-0.14]}, "mean_stress_in_the_plane_GPa": {"r²SCAN+rVV10": -0.6, "PBEsol": -0.5, "LDA": -0.3}, "energy_over_the_stress-free_cell_meV_per_formula_unit": {"r²SCAN+rVV10": 0.9, "PBEsol": 0.6, "LDA": 0.0}}, "what_explains_them_in_r²SCAN+rVV10": {"by_element": {"Ba": {"mean_bond_A": 2.815, "shortest_bond_A": 2.748, "coordination": 11.9, "largest_shift_A": 0.09, "mean_PBEsol_born_charge_along_a_b_c_e": [2.77, 2.77, 2.8]}, "Sr": {"mean_bond_A": 2.779, "shortest_bond_A": 2.688, "coordination": 11.8, "largest_shift_A": 0.12, "mean_PBEsol_born_charge_along_a_b_c_e": [2.59, 2.59, 2.63]}, "Ti": {"mean_bond_A": 1.955, "shortest_bond_A": 1.854, "coordination": 5.4, "largest_shift_A": 0.17, "mean_PBEsol_born_charge_along_a_b_c_e": [6.62, 6.62, 6.15]}, "O": {"largest_shift_A": 0.05, "mean_PBEsol_born_charge_along_a_b_c_e": [-3.12, -3.12, -2.97]}}, "framework's_bonds": {"ideal": 24, "lost": 0, "new": 0}, "valence_edge": {"over_the_mean_potential_at_the_oxygen_cores_eV": 122.14, "elements'_shares": {"O": 0.99}}, "conduction_edge": {"over_the_mean_potential_at_the_oxygen_cores_eV": 124.65, "elements'_shares": {"Ti": 0.92, "O": 0.06}}}, "changes": {"from": "perovskite SrTiO₃ with 3 Ba for Sr in 4 formula units, in the lowest arrangement found, as a (001) film at 0% biaxial strain", "1000 over the static permittivity normal to the film": {"r²SCAN+rVV10": 6.8, "PBEsol": 5.6, "LDA": 3.2, "methods_agree_on_the_sign": "yes"}, "1000 over the mean static permittivity": {"r²SCAN+rVV10": -2.2, "PBEsol": -1.6, "LDA": 0.0, "methods_agree_on_the_sign": "too close to tell"}, "the permittivity between fields of ±1 MV/cm normal to the film": {"r²SCAN+rVV10": -226.9, "PBEsol": -220.6, "LDA": 14.0, "methods_agree_on_the_sign": "no"}, "the gap, in eV": {"r²SCAN+rVV10": -0.12, "PBEsol": -0.11, "LDA": -0.03, "HSE06": -0.12, "dielectric-dependent hybrid": -0.13, "methods_agree_on_the_sign": "yes"}}, "r²SCAN+rVV10_structure": {"cell_A": [[3.961, 3.961, 0.0], [3.961, -3.961, 0.0], [0.018, 0.018, -8.002]], "fractional_positions": {"Ba": "0.9959 0.0000 0.4965; 0.4963 0.5000 0.4965; 0.4963 0.5000 0.9969", "Sr": "0.9915 0.0000 0.9935", "Ti": "0.9876 0.5000 0.7429; 0.9882 0.5000 0.2372; 0.4866 0.0000 0.7430; 0.4875 0.0000 0.2374", "O": "0.0030 0.5000 0.5083; 0.0038 0.5000 0.0057; 0.2542 0.2459 0.7574; 0.5030 0.0000 0.5083; 0.2553 0.2468 0.2496; 0.5068 0.0000 0.0057; 0.2542 0.7541 0.7574; 0.2553 0.7532 0.2496; 0.7590 0.2495 0.7577; 0.7590 0.7505 0.7577; 0.7584 0.2502 0.2492; 0.7584 0.7498 0.2492"}}, "notes_on_the_results": {"doubts": ["The functionals differ more than twofold on the static permittivity normal to the film.", "The dopants have one of several orientations to the film, the same at every strain. In the stress-free cell, PBEsol's permittivity is 88.6 normal to this plane, and 73.4 to 88.6 over the planes that are equivalent without dopants or distortions.", "In the LDA a field of 1 MV/cm seems to switch the cell to another polarisation or form, which may even lie slightly lower, so the permittivity between the fields includes that jump, and may not be reversible.", "In r²SCAN+rVV10, PBEsol and the LDA the cell is polar, so its permittivity may be a frozen ferroelectric's, and far from that at room temperature."]}, "run_times": ["a search with the learned potential PET-MAD, 3 runs (20 atoms): 86 to 138 s each on 16 vCPUs (AMD EPYC, Intel Xeon).", "PBEsol relaxation in VASP, 9 runs (20 atoms): 146 to 813 s each on 16 vCPUs (AMD EPYC, Intel Xeon).", "PBEsol forces on displaced atoms in VASP, 8 runs (20 atoms): 819 to 1,445 s each on 16 vCPUs (AMD EPYC, Intel Xeon).", "r²SCAN+rVV10 relaxation in VASP, 3 runs (20 atoms): 863 to 2,019 s each on 16 vCPUs (AMD EPYC).", "PBEsol permittivity and Born charges by perturbation theory in VASP, 3 runs (20 atoms): 739 to 1,709 s each on 16 vCPUs (AMD EPYC).", "r²SCAN+rVV10 forces on displaced atoms in VASP, 9 runs (20 atoms): 508 to 1,129 s each on 16 vCPUs (AMD EPYC, Intel Xeon).", "r²SCAN+rVV10 relaxation under constant forces in VASP, 2 runs (20 atoms): 964 to 1,044 s each on 16 vCPUs (AMD EPYC, Intel Xeon).", "r²SCAN+rVV10 levels on a fine mesh in VASP (20 atoms): 476 s on 16 vCPUs (AMD EPYC).", "PBEsol relaxation under constant forces in VASP, 2 runs (20 atoms): 185 to 186 s each on 16 vCPUs (Intel Xeon).", "PBEsol levels on a fine mesh in VASP, 3 runs (20 atoms): 173 to 264 s each on 16 vCPUs (AMD EPYC).", "LDA relaxation in VASP, 3 runs (20 atoms): 351 to 934 s each on 16 vCPUs (AMD EPYC, Intel Xeon).", "LDA forces on displaced atoms in VASP, 4 runs (20 atoms): 122 to 768 s each on 16 vCPUs (AMD EPYC, Intel Xeon).", "LDA permittivity and Born charges by perturbation theory in VASP (20 atoms): 724 s on 16 vCPUs (AMD EPYC).", "LDA relaxation under constant forces in VASP, 2 runs (20 atoms): 337 to 506 s each on 16 vCPUs (AMD EPYC).", "LDA levels on a fine mesh in VASP (20 atoms): 232 s on 16 vCPUs (AMD EPYC).", "HSE06 single point in VASP, 2 runs (20 atoms): 292 to 368 s each on 32 vCPUs (Intel Xeon).", "dielectric-dependent hybrid single point in VASP (20 atoms): 476 s on 32 vCPUs (AMD EPYC)."]}